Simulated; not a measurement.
{"material": "amorphous Al₇₁Si₁₅Ca₁₄ oxide", "nominal_atomic_percent": {"Al": 28.34, "Ca": 5.59, "O": 60.08, "Si": 5.99}, "how_its_cells_were_made": "The learned potential PET-MAD-S 1.6 cooled 6 melts of about 99 atoms (starting temperature 3200 to 3700 K) at 70 to 81 K/ps, with its pressure corrected to DFT's, to 45% of their starting temperature, and then to 300 K in a few ps. VASP, in r²SCAN+rVV10 without spin, then relaxed each glass's atoms and volume at 0 K. Springs kept the hot anions from pairing. So fast a quench leaves more disorder than a real glass has, and the composition may really crystallise or unmix.", "cell": "Number 4 of 6. One cell's values scatter about the glass's.", "atoms_in_the_cell": {"Al": 28, "Ca": 5, "O": 59, "Si": 6}, "structure": {"method": "A learned potential's quench, last relaxed in r²SCAN+rVV10 by our DFT code.", "cubic_cell_side_angstrom": 10.52, "positions_angstrom": {"Al": [[6.99, 6.27, 1.4], [8.22, 5.7, 3.92], [7.15, 9.82, 1.32], [1.92, 1.07, 1.57], [7.8, 5.99, 6.9], [3.6, 3.54, 1.93], [2.79, 4.61, 7.67], [2.26, 8.33, 9.55], [5.89, 1.73, 3.09], [2.32, 6.18, 1.62], [5.23, 4.57, 3.97], [3.0, 2.99, 4.66], [10.14, 7.37, 8.56], [8.78, 8.08, 2.78], [1.29, 3.03, 10.3], [7.16, 4.13, 9.69], [4.53, 5.3, 10.11], [4.95, 6.92, 5.86], [5.84, 2.17, 0.25], [3.35, 1.47, 7.07], [6.61, 0.53, 7.04], [10.07, 10.32, 3.28], [1.56, 8.2, 3.81], [6.91, 8.37, 5.18], [10.48, 5.31, 6.15], [9.62, 5.05, 1.08], [10.43, 4.55, 8.9], [8.05, 0.86, 4.89]], "Ca": [[5.83, 8.07, 9.05], [8.76, 1.87, 1.41], [10.25, 1.84, 6.53], [4.42, 8.52, 2.53], [6.19, 3.44, 6.52]], "O": [[9.53, 6.53, 7.07], [6.54, 0.95, 1.51], [2.65, 7.1, 3.04], [9.76, 0.48, 4.86], [8.92, 6.32, 2.27], [6.54, 5.42, 3.02], [3.05, 10.3, 1.08], [3.49, 4.34, 3.5], [7.05, 10.04, 5.6], [9.76, 0.42, 8.42], [9.52, 3.78, 2.54], [1.73, 5.62, 6.56], [0.88, 5.18, 2.03], [7.06, 10.16, 8.45], [1.17, 7.89, 5.47], [8.39, 9.9, 2.8], [5.5, 9.38, 0.51], [1.67, 4.02, 8.93], [2.92, 1.69, 3.07], [0.89, 9.39, 9.63], [10.13, 5.4, 4.43], [4.98, 5.25, 5.57], [8.82, 8.43, 8.8], [10.16, 3.99, 7.26], [1.78, 0.87, 7.79], [2.38, 7.28, 0.32], [1.19, 3.4, 4.36], [5.38, 7.92, 4.49], [5.69, 6.49, 0.16], [10.19, 6.07, 9.73], [3.59, 7.64, 6.65], [4.97, 0.21, 3.6], [7.78, 4.99, 5.48], [8.47, 10.22, 0.16], [7.25, 8.03, 1.73], [1.39, 7.6, 8.1], [8.19, 7.5, 4.38], [6.57, 7.35, 6.73], [3.5, 5.03, 0.99], [5.42, 3.81, 9.9], [3.9, 5.62, 8.51], [5.17, 2.83, 4.48], [0.33, 0.86, 2.2], [3.13, 3.23, 6.62], [4.58, 1.21, 9.98], [1.04, 1.32, 10.22], [7.49, 2.46, 10.09], [0.01, 8.6, 3.07], [7.81, 1.73, 6.47], [2.28, 2.78, 1.11], [2.58, 9.63, 3.75], [7.33, 4.91, 8.16], [7.55, 1.91, 3.64], [5.2, 2.89, 1.84], [7.92, 5.05, 0.45], [10.16, 3.66, 10.43], [3.72, 9.25, 9.22], [2.98, 1.15, 5.38], [5.06, 1.26, 7.18]], "Si": [[0.81, 0.31, 8.99], [0.3, 4.32, 3.36], [8.54, 9.98, 9.11], [4.22, 10.25, 10.46], [3.43, 0.43, 3.99], [2.05, 7.27, 6.63]]}}, "density": {"method": "The volume that VASP's r²SCAN+rVV10 gave after the learned potential's quench.", "known_error": "It was 4% from the measured density (root mean square) in 45 oxide glasses and dense films.", "g_per_cm3": 2.95}, "thermal_conductivity": {"method": "Calculated by the harmonic theory of Allen and Feldman, in r²SCAN+rVV10 without spin, by our plane-wave PAW DFT code. That relaxed the cell's atoms again at its volume, to 0.003 eV/Å, and found its force constants by perturbation theory, at 500 eV and Γ. They were interpolated to 4×4×4 wavevectors, with the long-ranged forces of the Born charges. A mode's diffusivity sums its couplings to the others by the heat flux, and we gave that sum's delta function a Gaussian's standard deviation of 1.5 meV, which is four spacings of the lower half of the modes. The modes have Bose–Einstein statistics, and the structure is frozen at every temperature. Anharmonicity, the long free paths of sound waves, any electrons' heat and a film's interfaces are left out.", "known_error": "It usually reads low, and it failed its check on films. For about 55 bulk oxide glasses at room temperature, it gave a median 0.8 of the measured value, and 0.65 to 1.1 for eight in ten. About a quarter of those were measured as diffusivities, which we multiplied by our own heat capacities. For 19 oxide and nitride films the median was 0.8 too, but that range was 0.5 to 1.6, and it predicted the changes between one laboratory's films no better than assuming none. In–Zn and In–Ga–Zn oxides read 0.45 to 0.75, and no oxide of Hf or Zr could be checked. Other temperatures are nearly unchecked, and the cold values can be much lower still, as Si₃N₄'s was at 100 K.", "at_300_k_w_per_m_k": 1.21, "along_x_y_and_z_at_300_k_w_per_m_k": [1.22, 1.15, 1.26], "by_temperature_w_per_m_k": {"100 K": 0.533, "150 K": 0.793, "200 K": 0.98, "250 K": 1.11, "300 K": 1.21, "400 K": 1.33, "500 K": 1.4, "600 K": 1.45}}, "dielectric_response": {"method": "Perturbation theory in r²SCAN+rVV10 by our DFT code, on a shifted 2×2×2 mesh, with the ions' part from the harmonic modes at Γ. One soft mode can dominate that part in a cell.", "known_error": "These weren't themselves checked against measurements. In 356 oxide cells both constants were a median 2% above those of a method in VASP, whose static constant erred by about 25% against measured oxides. That one was 1.6 to 1.8 times too high for five of nine films with much La or Zr, and only 0.4 to 0.6 of the four highest measured constants, those of Nb₂O₅, SrTa₂O₆, LaLuO₃ and a bismuth borate.", "electronic_dielectric_constant": 2.72, "static_dielectric_constant": 8.65, "mean_born_charges_e": {"Al": 2.69, "Ca": 2.4, "O": -1.79, "Si": 3.07}}, "run_times": ["r²SCAN+rVV10 relaxation, perturbation theory with a field and Allen–Feldman sums in our DFT code (98 atoms): 359 s on 16 vCPUs (AMD EPYC)."]}